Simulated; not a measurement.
{"material": "amorphous SiO₂/largely crystalline HfO₂ with an oxide layer of 75% Li and 25% V", "family": "dipole layers between amorphous silica and largely crystalline hafnia", "design": {"dopant": "V", "codopant": "Li", "share": 75}, "added_cations_1e14_per_cm2": {"Li": 5.44, "V": 1.81}, "method": "Learned potentials made this structure. NEP89 quenched the two films, and PET-MAD relaxed them, and then, with every mass set to 25 u, melted the middle of the stack at 5000 K, held it at 3200 K for 4.5 ps, cooled it to 1400 K in 9 ps and then to 100 K, and relaxed it. r²SCAN at 500 eV (PAW, Γ point, dipole correction) then relaxed it for up to 12 steps, towards 0.12 eV/Å. Atoms tagged 0 stayed where the potentials put them, and those tagged 2 moved as one body. The undoped stacks' and crystalline oxides' values were calculated beforehand in the DFT code, with the same PAW files. A threshold shift is the vacuum step of a blank, which is the same stack with a layer of HfO₂, less this stack's.", "check_against_measurements": "This method missed its check: for six elements, differences between mean shifts were 0.32 V off, where 0.25 was allowed and predicting no change gives 0.44. That supports a large change's direction, and not its size. The other quantities are unchecked. No measured shift was compared for Li. No measured shift was compared for V.", "limits": "There is no silicon channel, gate metal or fixed charge, and the layer was put at the interface by hand. The potentials have no explicit long-range electrostatics. PET-MAD's energies favour large dipoles more than r²SCAN's do, so it probably exaggerates differences between layers. The slab's free faces can set its gap. The melt's height is fixed by an assumed volume for each oxide, which the added thickness mostly repeats.", "note": "This is one small glass. Its step scatters from glass to glass by 0.6 to 1.2 V, depending on the layer, so only the mean of many is a prediction. A state's shares are as the DFT code divides it among the atoms, and another division would give other shares.", "zero_of_the_shifts": "The blank only adds HfO₂ to HfO₂, which should shift nothing, yet its vacuum step lies 0.26 ± 0.05 V from that of the stack with no layer, for an unknown cause. So the zero of these shifts is unsure by about that much, and those from the blank were mostly more negative than the measured ones.", "threshold_shift_of_all_cells_V": {"mean": -0.813, "standard_error": 0.087, "cells": 126, "mean_from_the_stack_with_no_layer": -0.547}, "r2SCAN": {"vacuum_step_hafnia_less_silica_eV": -0.056, "slab_gap_eV": 1.898, "highest_filled_state_shares": {"Si": 0.0, "O": 0.95, "Hf": 0.05, "Li": 0.0, "V": 0.0}, "lowest_empty_state_shares": {"Si": 0.02, "O": 0.26, "Hf": 0.0, "Li": 0.01, "V": 0.71}, "threshold_shift_V": -1.857, "largest_force_left_eV_per_angstrom": 0.082, "dopants": {"Li": {"effective_coordination_number": 3.63, "oxygen_bond_angstrom": 1.979, "share_of_its_oxygens_on_Si": 0.48, "share_of_its_oxygens_on_Hf": 0.67}, "V": {"effective_coordination_number": 3.6, "oxygen_bond_angstrom": 1.698, "share_of_its_oxygens_on_Si": 0.62, "share_of_its_oxygens_on_Hf": 0.12}}, "Si_O_Si_bridges": 42, "oxygens_on_one_Si": 12, "O_O_bonds": 0}, "structure_from_the_learned_potentials": {"cell_angstrom": [10.5, 10.5, 28.0], "elements": "Si Si O O O O Si Si O Si Si Si O O Si O O O O O Si Si Si O Si Si O O Si Si O Si O O O O O Si Si O O O O O O O O O O O Si O Si O O O Si O O O Si O O O O O O O O Si Si O O O O O O O O Hf Hf O Hf Hf O O Hf O O Hf Hf O O O Hf O O O O O O O Hf O O Hf Hf Hf Hf O O Hf Hf O O O Hf Hf O O O O O O Hf O O Hf Hf O O O O Hf O O Hf O O O Hf O Hf O Li Li Li O V O O O V Li O Li O Li O O", "tags": "0101000101110111110101010110000011101111000110111011010110100001100110101222221122222221122112121212111111122221122122211121221212122111112211111111111111111111", "positions_angstrom": [[0.085, 1.847, 6.26], [1.099, 8.216, 9.306], [5.733, 1.923, 8.922], [10.226, 8.783, 15.269], [9.48, 2.924, 5.629], [9.494, 8.159, 6.2], [8.336, 3.964, 6.256], [2.138, 10.436, 11.297], [6.788, 7.422, 5.97], [3.124, 2.012, 10.922], [6.816, 2.308, 10.038], [5.885, 9.394, 13.502], [6.843, 3.628, 5.681], [3.23, 7.203, 11.661], [4.773, 7.465, 11.232], [3.4, 2.507, 12.402], [7.449, 9.213, 13.293], [2.164, 10.335, 12.871], [8.656, 5.58, 6.151], [9.558, 10.301, 12.49], [0.212, 9.227, 6.551], [10.31, 7.427, 14.372], [4.4, 2.756, 8.527], [9.369, 7.614, 13.044], [8.275, 7.118, 6.632], [8.774, 7.326, 9.739], [1.485, 9.184, 10.532], [4.267, 8.167, 5.188], [3.259, 9.254, 5.939], [3.869, 7.798, 8.307], [1.657, 8.867, 5.828], [5.261, 3.991, 5.942], [1.53, 1.49, 10.905], [8.186, 5.984, 10.391], [3.762, 7.381, 14.23], [4.216, 2.88, 5.317], [5.23, 8.649, 12.239], [6.442, 1.818, 13.093], [8.714, 8.909, 12.343], [3.563, 3.135, 9.846], [1.594, 2.156, 5.711], [10.28, 0.24, 6.064], [2.362, 7.375, 8.735], [4.776, 7.889, 9.669], [3.635, 0.445, 10.709], [8.092, 7.309, 8.252], [8.277, 1.781, 9.535], [5.522, 0.494, 13.523], [6.558, 3.924, 10.179], [3.715, 9.208, 7.509], [6.994, 5.167, 11.11], [8.398, 8.556, 10.772], [5.203, 6.975, 5.868], [5.758, 6.158, 11.461], [8.313, 3.641, 7.836], [7.89, 1.492, 13.842], [9.429, 1.173, 13.382], [0.012, 2.103, 7.861], [10.389, 7.208, 9.694], [4.516, 6.73, 7.307], [3.172, 1.799, 5.988], [5.078, 5.465, 5.242], [3.427, 1.845, 7.599], [0.044, 1.142, 14.538], [9.917, 3.708, 9.927], [3.462, 0.288, 5.431], [4.916, 3.97, 7.554], [5.724, 3.122, 13.598], [6.636, 1.651, 11.493], [9.313, 2.744, 8.73], [2.679, 6.806, 13.136], [0.502, 9.185, 8.169], [0.106, 4.993, 12.244], [4.362, 4.021, 20.999], [1.885, 2.266, 22.756], [4.694, 5.771, 22.81], [9.944, 2.264, 22.811], [1.885, 5.768, 22.757], [5.596, 0.964, 17.382], [9.364, 5.638, 17.224], [3.251, 9.268, 21.283], [7.134, 9.27, 22.755], [5.839, 7.517, 22.385], [0.587, 4.013, 22.386], [4.361, 0.519, 21.0], [1.834, 7.519, 20.798], [0.586, 7.515, 22.385], [2.71, 3.835, 17.126], [7.918, 4.436, 12.266], [0.59, 0.514, 22.386], [8.502, 9.267, 21.283], [4.472, 4.997, 15.442], [1.679, 3.284, 14.292], [9.614, 0.516, 20.998], [4.119, 2.22, 17.417], [7.084, 7.514, 20.798], [2.506, 0.912, 17.127], [1.885, 9.266, 22.756], [0.601, 5.836, 18.261], [7.136, 5.77, 22.758], [8.044, 2.086, 19.18], [2.87, 9.314, 19.19], [1.407, 2.141, 15.817], [1.287, 7.447, 13.641], [0.072, 0.693, 17.122], [2.017, 7.559, 18.677], [1.503, 3.96, 18.687], [3.25, 5.77, 21.284], [5.836, 0.517, 22.386], [4.693, 9.267, 22.81], [7.132, 2.266, 22.755], [1.499, 0.44, 18.722], [9.482, 9.386, 17.089], [9.944, 5.765, 22.808], [1.834, 4.018, 20.8], [5.916, 6.451, 17.699], [8.501, 2.264, 21.284], [8.501, 5.765, 21.283], [4.691, 2.271, 22.812], [8.459, 9.344, 19.053], [0.256, 3.477, 16.832], [8.527, 7.543, 17.073], [9.612, 4.013, 21.0], [8.308, 3.975, 17.16], [3.251, 2.27, 21.283], [7.084, 0.517, 20.799], [0.333, 2.282, 19.048], [5.836, 4.019, 22.387], [4.358, 5.36, 17.349], [7.081, 4.019, 20.8], [8.383, 5.879, 19.109], [1.834, 0.52, 20.798], [9.612, 7.516, 20.996], [7.155, 7.546, 18.678], [3.633, 2.106, 15.351], [3.047, 5.735, 19.099], [6.878, 0.265, 18.722], [0.582, 8.943, 18.225], [4.362, 7.519, 20.997], [9.944, 9.265, 22.81], [9.237, 2.239, 17.638], [5.26, 3.742, 18.034], [3.795, 3.726, 14.098], [5.889, 9.092, 18.733], [6.506, 0.496, 15.826], [3.58, 0.807, 13.722], [7.012, 4.073, 18.793], [5.536, 9.032, 15.072], [9.541, 3.98, 11.64], [8.095, 0.442, 16.973], [10.111, 6.084, 15.243], [2.982, 2.227, 19.19], [3.894, 8.381, 15.604], [1.122, 9.803, 14.273], [2.704, 5.245, 13.24], [0.87, 4.897, 14.094], [2.822, 9.538, 15.373], [1.363, 2.278, 12.752], [9.852, 2.436, 12.412], [3.292, 7.422, 16.996]]}, "structure_after_r2SCAN": {"cell_angstrom": [10.5, 10.5, 28.0], "elements": "Si Si O O O O Si Si O Si Si Si O O Si O O O O O Si Si Si O Si Si O O Si Si O Si O O O O O Si Si O O O O O O O O O O O Si O Si O O O Si O O O Si O O O O O O O O Si Si O O O O O O O O Hf Hf O Hf Hf O O Hf O O Hf Hf O O O Hf O O O O O O O Hf O O Hf Hf Hf Hf O O Hf Hf O O O Hf Hf O O O O O O Hf O O Hf Hf O O O O Hf O O Hf O O O Hf O Hf O Li Li Li O V O O O V Li O Li O Li O O", "tags": "0101000101110111110101010110000011101111000110111011010110100001100110101222221122222221122112121212111111122221122122211121221212122111112211111111111111111111", "positions_angstrom": [[0.085, 1.847, 6.26], [1.071, 8.17, 9.286], [5.733, 1.923, 8.922], [10.299, 8.403, 15.212], [9.48, 2.924, 5.629], [9.494, 8.159, 6.2], [8.336, 3.964, 6.256], [2.137, 10.301, 11.297], [6.788, 7.422, 5.97], [3.159, 1.852, 10.894], [6.828, 2.203, 10.059], [5.912, 9.148, 13.499], [6.843, 3.628, 5.681], [3.271, 6.963, 11.604], [4.796, 7.324, 11.203], [3.536, 2.238, 12.38], [7.472, 8.892, 13.312], [2.196, 10.168, 12.872], [8.656, 5.58, 6.151], [9.607, 10.043, 12.544], [0.212, 9.227, 6.551], [10.377, 7.057, 14.309], [4.4, 2.756, 8.527], [9.435, 7.328, 12.986], [8.275, 7.118, 6.632], [8.781, 7.223, 9.72], [1.411, 9.071, 10.57], [4.267, 8.167, 5.188], [3.259, 9.254, 5.939], [3.869, 7.798, 8.307], [1.657, 8.867, 5.828], [5.261, 3.991, 5.942], [1.552, 1.368, 10.938], [8.195, 5.855, 10.292], [3.847, 7.013, 14.171], [4.216, 2.88, 5.317], [5.192, 8.519, 12.217], [6.512, 1.579, 13.089], [8.761, 8.658, 12.374], [3.552, 3.042, 9.863], [1.594, 2.156, 5.711], [10.28, 0.24, 6.064], [2.362, 7.375, 8.735], [4.788, 7.821, 9.66], [3.604, 0.271, 10.616], [8.092, 7.309, 8.252], [8.286, 1.739, 9.494], [5.605, 0.256, 13.52], [6.574, 3.801, 10.278], [3.715, 9.208, 7.509], [7.071, 5.072, 11.125], [8.418, 8.406, 10.793], [5.203, 6.975, 5.868], [5.841, 6.074, 11.459], [8.313, 3.641, 7.836], [7.946, 1.238, 13.833], [9.483, 0.937, 13.399], [0.012, 2.103, 7.861], [10.393, 7.11, 9.611], [4.516, 6.73, 7.307], [3.172, 1.799, 5.988], [5.078, 5.465, 5.242], [3.427, 1.845, 7.599], [0.078, 0.918, 14.565], [9.935, 3.648, 9.95], [3.462, 0.288, 5.431], [4.916, 3.97, 7.554], [5.842, 2.908, 13.593], [6.686, 1.451, 11.474], [9.313, 2.744, 8.73], [2.765, 6.459, 13.063], [0.502, 9.185, 8.169], [0.245, 4.724, 12.289], [4.456, 3.505, 20.962], [1.979, 1.75, 22.719], [4.788, 5.255, 22.773], [10.038, 1.747, 22.774], [1.979, 5.252, 22.72], [5.659, 0.466, 17.39], [9.454, 5.114, 17.161], [3.345, 8.752, 21.246], [7.228, 8.753, 22.718], [5.933, 7.001, 22.348], [0.682, 3.497, 22.349], [4.456, 0.003, 20.962], [1.928, 7.002, 20.761], [0.681, 6.998, 22.348], [2.753, 3.332, 17.101], [8.044, 4.384, 12.269], [0.684, -0.002, 22.349], [8.596, 8.75, 21.246], [4.475, 4.709, 15.442], [1.79, 2.999, 14.317], [9.708, -0.001, 20.961], [4.216, 1.745, 17.385], [7.178, 6.998, 20.761], [2.58, 0.482, 17.038], [1.979, 8.75, 22.719], [0.68, 5.386, 18.235], [7.23, 5.253, 22.721], [8.151, 1.581, 19.136], [2.964, 8.824, 19.148], [1.525, 1.852, 15.842], [1.358, 7.05, 13.583], [0.149, 0.219, 17.106], [2.082, 7.085, 18.652], [1.565, 3.517, 18.679], [3.344, 5.254, 21.247], [5.931, 0.001, 22.349], [4.787, 8.751, 22.773], [7.226, 1.75, 22.718], [1.611, -0.025, 18.664], [9.574, 8.914, 17.068], [10.039, 5.248, 22.771], [1.928, 3.501, 20.763], [6.019, 5.967, 17.668], [8.595, 1.748, 21.247], [8.595, 5.249, 21.246], [4.785, 1.754, 22.774], [8.561, 8.845, 19.018], [0.28, 3.131, 16.842], [8.647, 7.047, 17.036], [9.706, 3.497, 20.962], [8.336, 3.477, 17.082], [3.345, 1.753, 21.246], [7.178, 0.0, 20.762], [0.44, 1.817, 18.98], [5.93, 3.502, 22.35], [4.444, 4.916, 17.366], [7.176, 3.502, 20.763], [8.489, 5.343, 19.051], [1.928, 0.003, 20.762], [9.706, 7.0, 20.959], [7.289, 7.035, 18.638], [3.75, 1.751, 15.301], [3.124, 5.239, 19.059], [6.97, -0.25, 18.698], [0.682, 8.466, 18.183], [4.457, 7.003, 20.96], [10.038, 8.748, 22.773], [9.294, 1.757, 17.578], [5.335, 3.276, 17.983], [3.902, 3.424, 14.098], [6.007, 8.572, 18.668], [6.537, -0.056, 15.858], [3.662, 0.556, 13.697], [7.111, 3.568, 18.745], [5.526, 8.753, 15.045], [9.621, 3.782, 11.687], [8.16, -0.056, 16.927], [10.181, 5.694, 15.152], [3.091, 1.696, 19.148], [3.925, 7.966, 15.586], [1.142, 9.517, 14.251], [2.852, 4.896, 13.106], [1.007, 4.61, 14.106], [2.783, 9.048, 15.365], [1.43, 2.037, 12.789], [9.87, 2.199, 12.404], [3.366, 6.974, 16.958]]}, "run_times": ["melt and quench of 2 cells with the learned potential PET-MAD, 64 runs (160 atoms): 2,052 to 5,844 s each on 4 vCPUs (AMD EPYC, Intel Xeon).", "r²SCAN relaxation, 127 runs (160 atoms): 99 to 671 s each on 16 vCPUs (AMD EPYC, Intel Xeon).", "HSE06 single point, 4 runs (160 atoms): 463 to 882 s each on 16 vCPUs (AMD EPYC, Intel Xeon)."]}